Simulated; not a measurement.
{"formula": "NiCr2S4", "space_group": "C2/m", "property": "band gap and magnetic moments under pressure", "method": {"name": "r²SCAN, from cells of slightly less and more volume with the shape and atoms relaxed, at 0 K", "program": "dft", "known_error": "In our tests of r²SCAN on nine mostly stiff crystals without moments, the gap's dE/d ln V was on average 1.0 eV from the measured one and its dE/dP 7 meV per GPa, though a soft crystal's error per GPa can be many times that, and those tests say nothing of a magnet's slopes."}, "notes": ["The remaining notes are on the crystal's structure and ground state.", "A real form can lie above another if it is made at high pressure or temperature. DFT can also misrank two forms, as r²SCAN puts rutile above anatase, and hcp Co above bcc.", "A non-collinear magnetic order, of which none was calculated, may be lower.", "r²SCAN's large moments can open a gap in a chalcogenide or pnictide of Fe, Co or Ni that is really a metal, as FeSe is, though a real gap may also be over twice as wide.", "r²SCAN can choose the wrong magnetic order, or give one to a crystal that really has none."], "caution": "The crystal's structure or ground state is in some doubt; see the notes after the results.", "values": {"gap_slope_with_pressure_meV_per_GPa": -31.7, "gap_slope_with_log_volume_eV": 2.53, "least_direct_gap_slope_with_log_volume_eV": 1.46, "log_moment_slope_with_log_volume": 0.47, "hydrostatic_bulk_modulus_GPa": 79.9}, "structure": {"cell": {"a": 12.468, "b": 3.445, "c": 5.898, "beta": 116.99}, "sites": [["Ni", "2a", 0, 0, 0], ["Cr", "4i", 0.262, 0, 0.2818], ["S", "4i", 0.1208, 0, 0.4474], ["S", "4i", 0.3656, 0, 0.0214]], "relaxed_in": "r²SCAN", "starting_structure": "a measured one from the Crystallography Open Database"}, "ground_state": {"method": "r²SCAN", "program": "dft", "energy_above_hull_meV_per_atom": 10, "band_gap_eV": 0.44, "magnetic_order": "antiferromagnetic", "kind_of_order_is_decided_in_this_method": false}, "notes_on_the_results": {"notes": ["With 2% less and more volume (steps of 0.02 in ln V), and the shape and atoms relaxed, in the same magnetic order, the pressure changes by +1.67 and −1.53 GPa, which is a bulk modulus of 79.9 GPa. Each 1% of volume changes a by 0.44%, b by 0.29% and c by 0.34%, and the angles too.", "The r²SCAN gap changes by −53 meV when squeezed and by +48 meV when stretched, so dE/d ln V is 2.53 eV and dE/dP is −31.7 meV per GPa.", "The least direct gap changes by −30 meV when squeezed and by +28 meV when stretched, so its dE/d ln V is 1.46 eV and its dE/dP is −18.2 meV per GPa.", "The integral of the spin density's size, which is 1.13 μB per atom, changes by −0.98% when squeezed and by +0.91% when stretched, so d ln m/d ln V is 0.47.", "The remaining notes are on the crystal's structure and ground state.", "The crystal lies 10 meV per atom above another structure of this formula, one from our own calculations in space group I4_1md.", "The magnetic order is undecided, since the lowest states are too close to rank with confidence."]}, "run_times": {"this_property": ["r²SCAN relaxation in a fixed cell, 7 runs (14 atoms, 225 k-points, spin-polarised): from 14 s (1 step) to 34 s (4 steps) on 16 vCPUs (AMD EPYC), summing to 2.7 min.", "r²SCAN single point with band energies, 3 runs (14 atoms, 225 k-points, bands at 64 k-points, spin-polarised): 13 to 16 s each on 16 vCPUs (AMD EPYC), summing to 44 s.", "Together these used 55 vCPU-minutes."]}}